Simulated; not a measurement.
{"formula": "AgCuHgSnS4", "space_group": "I-4", "property": "shifts of the vibrations at Γ with pressure", "method": {"name": "harmonic modes at Γ, from force constants by perturbation theory in r²SCAN, in cells with 2% less and more volume, with the shape and atoms relaxed", "program": "The DFT code, with our own scripts for the modes and their slopes", "known_error": "In our only test on a metal, Sb, the slope was nearly twice the measured one, while in 14 insulators without moments, half of 62 measured slopes, all under 10 cm⁻¹ per GPa, were met within 0.4."}, "notes": ["A Grüneisen parameter is −d ln ν/d ln V, and a slope is that times the frequency over the bulk modulus, both at zero pressure and 0 K.", "Under 50 cm⁻¹ neither a Grüneisen parameter nor a slope counts as a value, since a small error in the forces can change them much.", "In our tests, two codes' Grüneisen parameters differed by up to 0.15 for lines above 170 cm⁻¹, and mostly by up to 0.4 for those from 90 to 150, and none under 90 was compared. For a line near 90 cm⁻¹ that pressure softens fast, they were −5.9 and −4.4.", "In our tests on 20 non-magnetic metals in r²SCAN, 1.5 times the k-points along each axis changed the highest line's Grüneisen parameter by 3% or less in 18, and by 10 and 14% in the other two.", "The k-points can move a metal's low modes far: in our tests a denser mesh raised one by half in one metal, and made a large imaginary one real in another.", "The values leave out spin–orbit coupling.", "The remaining notes are on the crystal's structure and ground state.", "r²SCAN puts Cu's and Ag's filled d levels too high, so such a compound's gap is typically 0.6 to 1.1 eV too narrow, and can close."], "caution": "Some of these results are doubtful; see the notes after them.", "structure": {"cell": {"a": 5.737, "c": 11.142}, "sites": [["Ag", "2a", 0, 0, 0], ["Cu", "2b", 0, 0, 0.5], ["Hg", "2c", 0, 0.5, 0.25], ["Sn", "2d", 0, 0.5, 0.75], ["S", "8g", 0.2199, 0.2426, 0.6176]], "relaxed_in": "r²SCAN", "starting_structure": "a calculated one from the Open Quantum Materials Database"}, "values": {"highest_mode_slope_cm-1_per_GPa": 7.2, "highest_mode_gruneisen_parameter": 1.39, "least_gruneisen_parameter_of_modes_from_50_cm-1": 0.3, "modes": [{"frequency_cm-1": 32, "symmetry": "E", "allowed_in": "Raman and infrared", "gruneisen_parameter": null, "slope_cm-1_per_GPa": null, "kinetic_energy_and_motion": "Hg 43%, Ag 37%"}, {"frequency_cm-1": 45, "symmetry": "B", "allowed_in": "Raman and infrared", "gruneisen_parameter": null, "slope_cm-1_per_GPa": null, "kinetic_energy_and_motion": "Hg 59%, Sn 26%"}, {"frequency_cm-1": 49, "symmetry": "B", "allowed_in": "Raman and infrared", "gruneisen_parameter": null, "slope_cm-1_per_GPa": null, "kinetic_energy_and_motion": "Ag 61%, Cu 23%"}, {"frequency_cm-1": 77, "symmetry": "E", "allowed_in": "Raman and infrared", "gruneisen_parameter": 0.3, "slope_cm-1_per_GPa": 0.4, "kinetic_energy_and_motion": "Sn 33%, Cu 25%, Ag 21%"}, {"frequency_cm-1": 122, "symmetry": "E", "allowed_in": "Raman and infrared", "gruneisen_parameter": 1.9, "slope_cm-1_per_GPa": 3.5, "kinetic_energy_and_motion": "Cu 41%, Sn 22%, Ag 16%"}, {"frequency_cm-1": 131, "symmetry": "B", "allowed_in": "Raman and infrared", "gruneisen_parameter": 1.8, "slope_cm-1_per_GPa": 3.7, "kinetic_energy_and_motion": "Cu 57%, Sn 17%"}, {"frequency_cm-1": 208, "symmetry": "E", "allowed_in": "Raman and infrared", "gruneisen_parameter": 2.13, "slope_cm-1_per_GPa": 6.9, "kinetic_energy_and_motion": "S 78%"}, {"frequency_cm-1": 220, "symmetry": "B", "allowed_in": "Raman and infrared", "gruneisen_parameter": 1.38, "slope_cm-1_per_GPa": 4.7, "kinetic_energy_and_motion": "S 82%"}, {"frequency_cm-1": 244, "symmetry": "E", "allowed_in": "Raman and infrared", "gruneisen_parameter": 2.15, "slope_cm-1_per_GPa": 8.2, "kinetic_energy_and_motion": "S 86%"}, {"frequency_cm-1": 246, "symmetry": "A", "allowed_in": "Raman", "gruneisen_parameter": 1.66, "slope_cm-1_per_GPa": 6.3, "kinetic_energy_and_motion": "S 100%"}, {"frequency_cm-1": 270, "symmetry": "A", "allowed_in": "Raman", "gruneisen_parameter": 1.65, "slope_cm-1_per_GPa": 6.9, "kinetic_energy_and_motion": "S 100%"}, {"frequency_cm-1": 278, "symmetry": "B", "allowed_in": "Raman and infrared", "gruneisen_parameter": 1.88, "slope_cm-1_per_GPa": 8.1, "kinetic_energy_and_motion": "S 90%; stretches Cu–S"}, {"frequency_cm-1": 312, "symmetry": "A", "allowed_in": "Raman", "gruneisen_parameter": 1.39, "slope_cm-1_per_GPa": 6.7, "kinetic_energy_and_motion": "S 100%; stretches Sn–S"}, {"frequency_cm-1": 319, "symmetry": "E", "allowed_in": "Raman and infrared", "gruneisen_parameter": 1.49, "slope_cm-1_per_GPa": 7.4, "kinetic_energy_and_motion": "S 83%, Sn 16%; stretches Sn–S"}, {"frequency_cm-1": 334, "symmetry": "B", "allowed_in": "Raman and infrared", "gruneisen_parameter": 1.39, "slope_cm-1_per_GPa": 7.2, "kinetic_energy_and_motion": "S 81%, Sn 18%; stretches Sn–S"}], "bulk_modulus_GPa": 64, "percent_change_of_axes_for_1_percent_of_volume": {"a": 0.3, "c": 0.39}}, "ground_state": {"method": "r²SCAN", "program": "dft", "energy_above_hull_meV_per_atom": 2, "magnetic_order": "none"}, "notes_on_the_results": {"notes": ["If it's really a metal, free electrons largely hide the infrared lines.", "A separate calculation of its harmonic spectrum, by frozen waves, found no imaginary mode at its own wavevectors."]}, "run_times": {"this_property": ["r²SCAN relaxation in a fixed cell, 5 runs (8 atoms, 576 k-points): from 15 s (2 steps) to 20 s (3 steps) on 16 vCPUs, summing to 92 s.", "r²SCAN DFPT Γ-point phonons with their ground state, 3 runs (8 atoms, 576 k-points): 16 to 23 min each on 16 vCPUs (AMD EPYC), summing to 60 min.", "Together these used 16 vCPU-hours."]}}